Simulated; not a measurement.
{"formula": "BaCeCuTeS2", "space_group": "Cmcm", "property": "refractive index and optical absorption", "method": {"name": "r²SCAN+rVV10 by independent particles, moved to HSE06's gap, without excitons, local fields, phonons or spin–orbit coupling", "program": "dft", "known_error": "We have no test on magnets, and in our tests on 54 other crystals with direct gaps over 1.2 eV, it missed the refractive index measured below the gap by 3% on average."}, "notes": ["Spin–orbit coupling, which is left out, splits a partly filled f shell, and may change the gap and this spectrum markedly.", "The onsets share the error of HSE06's gap. We have no test on such magnets, and in our tests on 44 magnetic insulators of 3d metals HSE06 missed the measured gap by 0.7 eV on average.", "The remaining notes are on the crystal's structure and ground state.", "r²SCAN leaves the 4f electron of trivalent Ce at the Fermi level, which can make an insulator a metal. A partly filled 4f shell has several states in r²SCAN, and a calculation can end in one that is up to 0.1 eV per atom above the lowest.", "Beside the open 4f shell of trivalent Ce, Eu or Yb, the gap in r²SCAN+rVV10 usually opens at the 4f levels, and was 4 to 8 times too narrow in our tests on five oxides.", "r²SCAN+rVV10 can choose the wrong magnetic order, or give one to a crystal that really has none."], "caution": "Some of these results are doubtful; see the notes after them.", "values": {"refractive_index_at_long_wavelengths": 2.39, "electronic_permittivity": 5.7, "refractive_index_at_589_nm": 2.53, "refractive_index_at_589_nm_by_polarisation": {"along a": 2.58, "along b": 2.45, "along c": 2.57}, "birefringence_at_long_wavelengths": 0.099, "birefringence_at_589_nm": 0.127, "abbe_number": null, "onset_of_direct_absorption_at_1_per_μm_eV": 2.83, "onset_above_band_gap_eV": 1.16, "onset_of_direct_absorption_at_10_per_μm_eV": 3.69, "direct_absorption_at_589_nm_per_μm": 0.24, "efficiency_of_an_ideal_solar_cell_0.5_μm_thick_by_direct_absorption_percent": 8.5}, "structure": {"cell": {"a": 4.204, "b": 14.313, "c": 11.456}, "sites": [["Ba", "4c", 0, 0.22, 0.25], ["Ce", "4a", 0, 0, 0], ["Cu", "4c", 0, 0.5227, 0.25], ["Te", "4c", 0, 0.9099, 0.25], ["S", "8f", 0, 0.382, 0.585]], "relaxed_in": "r²SCAN+rVV10", "starting_structure": "a calculated one from the Open Quantum Materials Database"}, "ground_state": {"method": "r²SCAN+rVV10", "program": "dft", "energy_above_hull_meV_per_atom": 54, "magnetic_order": "antiferromagnetic", "kind_of_order_is_decided_in_this_method": false}, "notes_on_the_results": {"notes": ["Every transition is moved up by 1.19 eV, which makes the least direct gap 1.74 eV, as in HSE06. The band gap in HSE06 is 1.67 eV, and without phonons nothing is absorbed between the two.", "The transition across r²SCAN+rVV10's least direct gap is forbidden or nearly so: its Kane energy 2|p|²/m is under 0.01 eV. The first transition at that point whose mean Kane energy is 1 eV or more lies 2.59 eV higher.", "Direct absorption that is under 1 per μm, but can still matter in a thick piece, begins at the least direct gap of 1.74 eV.", "Some polarisation reaches 1 per μm at 2.26 eV, and each has done so by 2.90 eV. But they don't all reach it at once until 3.10 eV. By axis, it is first reached at 2.75 eV along a, 2.89 eV along b and 2.26 eV along c.", "Up to 9 eV, the mean ε₂, smoothed by 0.1 eV, has peaks of 8.9 at 5.0 eV and 7.3 at 7.9 eV.", "Light of 589 nm lies above the direct gap, so the index there is the real part of a complex one, which we haven't tested and which can change fast with the wavelength. The mean index rises by 0.1151 from 656 to 486 nm, for an Abbe number of 13.3, which doesn't count, since the crystal absorbs at or near those wavelengths.", "Sunlight (AM1.5G) offers 23.3 mA/cm² above the band gap of 1.67 eV, of which a film 500 nm thick on a mirror, with no reflection at its front, absorbs 6.9 by direct transitions. With only the radiative loss of a perfect absorber with that gap, a film's efficiency would be 8.5%. That is as uncertain as the absorption near the edge.", "The shift exceeds the gap that it corrects, so the strength of the absorption near the edge is uncertain. Where that absorption is strong, the index is uncertain too, even at long wavelengths. In a magnet one shift for all transitions is crude, and those within an ion's own shell, which colour many such crystals, are missing. If p, d or f levels of Te form a band edge, spin–orbit coupling mixes them, which can brighten a weak or forbidden transition, though not one that parity forbids, and can shrink the spread between polarisations. r²SCAN+rVV10 misplaces the f levels of Ce, so the transitions from or to them are unreliable.", "The remaining notes are on the crystal's structure and ground state.", "The magnetic order is undecided, since the lowest states are too close to rank with confidence.", "The gap depends on the order: in r²SCAN+rVV10 and on the same k-points, another state, with a net moment of 1.0 μB per formula unit, has a gap that is 0.07 eV narrower."]}, "run_times": {"this_property": ["HSE06 single point with band energies, with its SCF unconverged, 2 runs (24 atoms, 12 k-points, bands at 7 k-points, spin-polarised): 2.5 to 6.9 min each on 32 vCPUs (Intel Xeon).", "PBEsol+U single point, 2 runs (24 atoms, 4 k-points, spin-polarised): 32 s to 9.3 min each on 4 vCPUs (Intel Xeon).", "PBEsol+U search for the lowest filling of the orbitals (24 atoms, 4 k-points, spin-polarised, light settings): 4.8 min on 4 vCPUs (Intel Xeon).", "HSE06 single point with band energies (24 atoms, 12 k-points, bands at 7 k-points, spin-polarised): 27 min on 32 vCPUs (Intel Xeon).", "r²SCAN+rVV10 single point with independent-particle optics, 2 runs (24 atoms, 72 k-points, spin-polarised): 12 min (1 k-point for the optics, 106 empty bands) and 2.0 h (190 empty bands, k·p interpolation between the k-points) on 16 vCPUs (Intel Xeon).", "Together these used 55 vCPU-hours."]}}